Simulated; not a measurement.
{"formula": "Ba3Er2Cu2PtO10", "space_group": "C2/m", "property": "surface energy and band edges", "of": {"face": "(1 1 -1)", "termination": "O, with BaCu at 0.15 Å beneath it as cut"}, "method": {"name": "r²SCAN on a slab", "program": "our DFT code", "known_error": "Magnets with a gap are untested, and on ten faces of other crystals ionisation energies were on average 0.8 eV too low in r²SCAN and 0.4 eV off in HSE06, and up to 1.7 and 1.1 too low."}, "notes": ["The slab was started in the crystal's magnetic order, and no other was tried at the face.", "The band edges are the crystal's own, and leave out the face's states in the gap.", "The moments are sizes, for each element's outermost atoms, however deep those lie. Each is within a sphere whose radius is about 0.4 of its atom's shortest bond, so a change in that bond at the face changes the value by that alone.", "The cut breaks 17.5 Ba–O (2.68 to 3.04 Å), 3.5 Cu–O (1.94 Å) and 3.5 Er–O (2.29 Å) bonds per nm², besides 1.7 Er–Cu (2.98 Å) contacts, for the two new faces together.", "The slab's atoms weren't shaken in DFT, so any distortion that orders the orbitals at the face may have been missed. In our tests with a U on six faces whose ions have a choice of orbitals, shaking lowered two surface energies, by 12 and 23%.", "The band edges leave out the 4f levels of Er, which may really lie in the gap and set the ionisation energy or the affinity.", "The slab is bare and stoichiometric. A learned potential (PET-OMat) chose its cut and starting positions, from which r²SCAN relaxed it, with its middle held. A reconstruction may have been missed.", "The values leave out spin–orbit coupling.", "The remaining notes are on the crystal's structure and ground state.", "Er is calculated as trivalent, with its 4f electrons held in the core, so their moment and levels are left out. Its PAW file is pslibrary's, regenerated with an added f projector that was set by agreement with VASP.", "The ground state's values with spin–orbit coupling are our DFT code's without it, plus the changes that VASP finds in r²SCAN, since our DFT code can't add it with our PAW files that hold 4f electrons in the core.", "r²SCAN can choose the wrong magnetic order, or give one to a crystal that really has none."], "caution": "The crystal's structure or ground state is in some doubt; see the notes after the results.", "values": {"surface_energy_J_per_m2": 0.94, "ionisation_energy_eV": 4.15, "electron_affinity_eV": 2.68, "gap_at_face_eV": 0.64, "empty_surface_states_below_conduction_bottom_eV": 0.83, "tensile_surface_stress_averaged_over_directions_N_per_m": 1.1, "outer_atoms_move_out_from_slab_middle_A": {"O": -0.05}, "moment_within_spheres_of_topmost_atoms_μB": {"Cu": 0.52}, "their_moment_within_spheres_in_the_crystal_μB": {"Cu": 0.61}}, "structure": {"cell": {"a": 12.417, "b": 5.8, "c": 7.363, "beta": 105.68}, "sites": [["Ba", "2a", 0, 0, 0], ["Ba", "4i", 0.1528, 0, 0.5397], ["Er", "4i", 0.3107, 0, 0.1255], ["Cu", "4i", 0.4104, 0, 0.8004], ["Pt", "2d", 0, 0.5, 0.5], ["O", "4i", 0.3326, 0, 0.4491], ["O", "8j", 0.0183, 0.281, 0.7206], ["O", "8j", 0.184, 0.2714, 0.1262]], "relaxed_in": "r²SCAN", "starting_structure": "a calculated one from the Materials Project", "slab": {"atoms": 90, "thickness_A": 22.3, "surface_cell": {"a": 6.85, "b": 8.74, "gamma": 72.7}}}, "ground_state": {"method": "r²SCAN", "program": "our DFT code", "energy_above_hull_meV_per_atom": 0, "magnetic_order_without_4f_moments": "antiferromagnetic"}, "notes_on_the_results": {"notes": ["A calculation of the band edges in HSE06 failed.", "The remaining notes are on the crystal's structure and ground state.", "Without a U, the gap in r²SCAN of a compound with moments on an open d shell can be several times too narrow."]}, "run_times": {"this_property": ["The learned potential PET-OMat, first guess at the structure, which DFT may not use (18 atoms): 14 s on 4 vCPUs (Intel Xeon).", "The learned potential PET-OMat, screening and relaxations of candidate slabs, 4 runs: from 1.9 min (at most 96 atoms, 1 face) to 7.8 min (at most 96 atoms, 14 faces) on 16 vCPUs (AMD EPYC), summing to 17 min.", "Our DFT code, r²SCAN relaxation in a fixed cell, 6 runs (spin-polarised, cell with vacuum): from 68 s (36 atoms, 9 k-points, 7 steps) to 4.7 min (90 atoms, 12 k-points, 6 steps) on 16 vCPUs, summing to 17 min.", "Our DFT code, r²SCAN single point, 13 runs (spin-polarised): from 41 s (18 atoms, 5×5×5 k-mesh) to 11 min (90 atoms, 20 k-points, cell with vacuum) on 16 vCPUs, summing to 31 min.", "Our DFT code, r²SCAN single point (18 atoms, 48 k-points, spin-polarised): 1.7 min on 4 vCPUs (Intel Xeon).", "Our DFT code, r²SCAN single point with band energies, 3 runs (spin-polarised, cell with vacuum): from 3.6 min (54 atoms, 20 k-points, bands at 22 k-points) to 13 min (90 atoms, 20 k-points, bands at 20 k-points) on 16 vCPUs (Intel Xeon), summing to 24 min.", "Our DFT code, r²SCAN single point with band energies (18 atoms, 30 k-points, bands at 1 k-point, spin-polarised): 50 s on 4 vCPUs (Intel Xeon).", "Our DFT code, HSE06 single point with band energies (18 atoms, 30 k-points, bands at 2 k-points, spin-polarised): 4.7 min on 16 vCPUs (Intel Xeon).", "Our DFT code, HSE06 single point, unfinished (54 atoms, 6 k-points, spin-polarised, cell with vacuum): 5.0 h on 16 vCPUs (Intel Xeon).", "Our DFT code, HSE06 single point, 2 runs (36 atoms, 9 k-points, spin-polarised, cell with vacuum): 24 to 52 min each on 16 vCPUs.", "Together these used 125 vCPU-hours.", "These runs were for 3 cuts of its faces together."]}}